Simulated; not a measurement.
{"film": "amorphous La₂O₃", "guest": "Os", "method": "Plane-wave PAW DFT in our DFT code, at Γ, in fixed periodic cells with one added atom of the guest. Many starts were proposed by a learned potential, and r²SCAN found every structure here, with a cutoff of 330 eV, coarse grids and a held total spin. Energies are single points at those structures, with a free spin and the program's search for lower electronic states, in r²SCAN, r²SCAN+rVV10 and PBEsol at 570 eV, and in HSE06 and DD-PBE0 at 510 eV. (The cutoffs are smooth, and the program's warnings quote their upper ends, 10% higher.) Another method may prefer another site, spin or path than r²SCAN's. DD-PBE0 is PBE0 with 1/ε∞ of exact exchange, here 0.24. A full shell with a wide gap was tested for a magnetic state only in r²SCAN. There is no spin–orbit coupling, and no thermal or zero-point term. A cell's highest filled and lowest empty Kohn–Sham levels are given where they lie at the guest, shifted for its images, which can put them outside the gap.", "cells": "The film is modelled by 6 periodic cells, with no surface, which were chosen from 9 for a low energy and a wide gap. First the learned potential PET-MAD-S 1.6 quenched them from the melt at a median rate of about 400 K/ps, with springs to keep hot anions from pairing. r²SCAN, in an earlier build of our DFT code, then aged each by keeping whichever of over 100 local disturbances lowered it, and r²SCAN+rVV10 relaxed it to zero stress. This record uses 2 of them. Cell 3 is left out, as its film partly crystallised during the searches.", "check_against_measurements": "We found no measured energy of solution or charge level to check these against. Ten ions' bonds in silica, two silicate glasses and As₂Se₃ were a mean of 3.7% from those in X-ray absorption, and mostly too long, which missed our mark of 3%. The measured ions have compensating charges nearby, which these lack, and six are in a glass of another composition.", "known_errors": "Cells scatter by a median 0.14 eV, and in 10 trials another seed's first search moved the stablest energy by a mean of 0.15 eV (each about 6% of a typical one), and at worst by 0.65 eV. In cells four times as large, 9 energies at charge +1 moved by a mean of 0.02 eV (about 1%), 16 at +2 by 0.10 eV (2%), and 10 at higher charges by 0.25 eV (5%), and at worst by 0.53 eV. About a tenth of charged sites have a potential that is centred away from the guest, and can be further off. VASP's r²SCAN, at the same structures, differed from 21 energies of solution by a mean of 0.04 eV (1.5%). A search twice as hard found a site over 0.1 eV lower for 16 of 81 charges, and ended that much higher for 3. Real films have rarer and deeper sites, and other defects, than a few small cells do, and their density may differ.", "film_alone": {"atoms_in_a_cell": {"La": 42, "O": 63}, "density_g_per_cm3": 6.28, "r²SCAN_permittivity_at_Γ_as_a_median_of_three_cells": {"static": 26.45, "optical": 4.24}, "gap_at_Γ_eV": {"r²SCAN": 3.83, "r²SCAN+rVV10": 3.76, "PBEsol": 3.34, "HSE06": 4.85, "DD-PBE0": 5.5}}, "definitions": "An energy of solution is that of moving one atom from its own crystal (hcp Os, relaxed in each semilocal method on a dense mesh), or from the vacuum, to the lowest site found in a cell. Any electrons go to or from the middle of that method's gap. A real contact sets another Fermi level, and each eV higher adds the charge × 1 eV, so a negative energy needn't mean that the metal dissolves. A charge is the whole cell's, and needn't be the guest's oxidation state. Its images are corrected by Kumagai and Oba's scheme. Charges from −1 to +4 were tried. A learned potential relaxed over 100 starts in a cell, in its voids and its bonds, and at each charge r²SCAN relaxed the lowest few and some others. In cell 3 r²SCAN also started from low sites found there for Ge, Al and Sc. The guest replaces no atom, so a slow reaction with the film could end lower. A charge has values only if r²SCAN leaves no loose electron, hole or spin in the film in at least half of the cells, though the film's own bonds may take up or give a pair of electrons. A level under 0 or over the gap lies in a band. Two of the film's atoms count as bonded up to 0.33 Å over their covalent radii's sum, unless both are Si, Ge, B or P and they share two or more N, O or C neighbours. A bond is listed as broken or made only if their distance also changes by over 0.5 Å, and a metal's contacts with metals, Si or Ge aren't listed.", "stablest_charge_at_mid-gap": {"r²SCAN": "+2", "r²SCAN+rVV10": "+2", "PBEsol": "+2", "HSE06": "+3"}, "its_mean_energy_of_solution_eV": {"from_its_crystal": {"r²SCAN+rVV10": 2.16, "PBEsol": 2.36}, "from_the_free_atom": {"r²SCAN": -5.81, "r²SCAN+rVV10": -6.4, "PBEsol": -7.11, "HSE06": -5.78, "DD-PBE0": -5.79}}, "references'_moments_μB": {"the_free_atom": 4.0}, "mean_charge_levels_over_the_valence_edge_eV": {"r²SCAN": {"+4/+3": 1.39, "+3/+2": 1.79, "+2/+1": 2.3, "+1/0": 2.31, "0/−1": 3.1}, "r²SCAN+rVV10": {"+4/+3": 1.4, "+3/+2": 1.78, "+2/+1": 2.28, "+1/0": 2.3, "0/−1": 3.11}, "PBEsol": {"+4/+3": 1.26, "+3/+2": 1.46, "+2/+1": 1.99, "+1/0": 2.04, "0/−1": 2.82}, "HSE06": {"+4/+3": 1.95, "+3/+2": 2.45, "+2/0": 3.09, "0/−1": 3.86}, "DD-PBE0": {"+4/+3": 2.29, "+3/+2": 2.78, "+2/0": 3.42, "0/−1": 4.2}}, "methods_agree_on": {"the_stablest_charge": false, "the_sign_from_its_crystal": true, "the_sign_from_the_free_atom": true}, "by_charge": {"−1": {"mean_from_its_crystal_eV": {"r²SCAN": 4.24, "r²SCAN+rVV10": 4.21, "PBEsol": 4.19}, "mean_from_the_free_atom_eV": {"r²SCAN": -3.85, "r²SCAN+rVV10": -4.35, "PBEsol": -5.27, "HSE06": -2.99, "DD-PBE0": -2.98}, "r²SCAN_lowest_sites": {"cell 1": {"from_its_crystal_eV": 3.95, "charge_correction_in_that_eV": 0.04, "film's_bonds_changed": {"broken": {"La–O": 2}, "made": {"La–O": 1}}, "neighbours_Å": "O 1.96, O 2.02, La 2.91, La 2.98, La 3.79", "guest's_Bader_charge_e": -0.38, "cell's_moment_μB": 1.0, "guest's_Hirshfeld_moment_μB": 0.81, "highest_filled_level": {"over_the_film's_valence_edge_eV": 2.44, "share_on_the_guest": 0.52}, "lowest_empty_level": {"over_the_film's_valence_edge_eV": 3.38, "share_on_the_guest": 0.59}, "atoms_within_3.6_Å_of_the_guest_xyz": "O 1.86 -0.58 0.23; O -1.62 1.20 0.02; La -1.62 -2.20 1.00; La 0.19 -2.15 -2.06; La -1.68 1.38 2.38; O -1.31 -0.53 -3.07; La -3.01 0.17 -1.55; La 2.57 0.98 2.11; O 0.49 0.83 3.41"}, "cell 2": {"from_its_crystal_eV": 4.52, "charge_correction_in_that_eV": 0.07, "film's_bonds_changed": {"broken": {"La–O": 9}, "made": {"La–O": 8}}, "neighbours_Å": "O 1.95, O 2.13, La 2.71, La 2.79, La 3.87", "guest's_Bader_charge_e": -0.37, "cell's_moment_μB": 1.0, "guest's_Hirshfeld_moment_μB": 0.8, "highest_filled_level": {"over_the_film's_valence_edge_eV": 2.18, "share_on_the_guest": 0.52}, "lowest_empty_level": {"over_the_film's_valence_edge_eV": 3.22, "share_on_the_guest": 0.58}, "atoms_within_3.6_Å_of_the_guest_xyz": "O 0.38 1.02 1.62; O -0.75 -1.53 -1.27; La 1.38 2.09 -1.01; La -2.55 -1.02 0.50; La 0.44 -3.02 0.22; La -1.58 2.54 1.13; O 2.26 0.35 -2.44; La 0.24 -0.64 -3.31; O -0.77 -2.64 2.17; O 3.09 1.55 0.59; La -0.55 -0.47 3.46; O -2.55 0.52 2.42; O -3.37 1.15 -0.33"}}}, "0": {"mean_from_its_crystal_eV": {"r²SCAN": 3.05, "r²SCAN+rVV10": 2.98, "PBEsol": 3.04}, "mean_from_the_free_atom_eV": {"r²SCAN": -5.04, "r²SCAN+rVV10": -5.58, "PBEsol": -6.42, "HSE06": -4.42, "DD-PBE0": -4.42}, "r²SCAN_lowest_sites": {"cell 1": {"from_its_crystal_eV": 3.05, "film's_bonds_changed": "none", "neighbours_Å": "O 1.90, O 1.95, La 3.11, La 3.57, La 3.81", "guest's_Bader_charge_e": -0.08, "cell's_moment_μB": 2.0, "guest's_Hirshfeld_moment_μB": 1.46, "highest_filled_level": {"over_the_film's_valence_edge_eV": 1.64, "share_on_the_guest": 0.79}, "lowest_empty_level": {"over_the_film's_valence_edge_eV": 3.39, "share_on_the_guest": 0.52}, "atoms_within_3.6_Å_of_the_guest_xyz": "O 1.71 -0.78 0.24; O -1.74 0.87 0.11; La -1.78 -2.40 0.85; La -1.83 1.15 2.44; La 2.42 0.75 2.17; La -1.10 3.14 -0.77; O -1.46 -1.13 -2.97; La -3.12 0.05 -1.66; La 0.16 0.73 -3.49; O 0.32 0.56 3.53"}, "cell 2": {"from_its_crystal_eV": 3.05, "film's_bonds_changed": {"broken": {"La–O": 12}, "made": {"La–O": 8}}, "neighbours_Å": "O 2.09, O 2.13, O 2.17, O 2.20, La 2.95, La 3.49", "guest's_Bader_charge_e": 0.24, "cell's_moment_μB": 0, "highest_filled_level": {"over_the_film's_valence_edge_eV": 2.46, "share_on_the_guest": 0.58}, "atoms_within_3.6_Å_of_the_guest_xyz": "O -1.49 0.30 1.44; O 1.40 0.06 1.60; O -1.42 -0.28 -1.62; O 1.67 -0.31 -1.39; La -0.06 -1.59 2.45; La -0.12 -2.50 -1.56; La -0.01 1.55 -2.69; La 2.73 1.60 0.09; La -3.08 0.94 -0.37; La 2.71 -1.77 0.37; O -1.61 2.68 -1.04; O -0.25 -3.27 0.82; La -0.21 3.42 0.69"}}}, "+1": {"mean_from_its_crystal_eV": {"r²SCAN+rVV10": 2.56, "PBEsol": 2.67}, "mean_from_the_free_atom_eV": {"r²SCAN": -5.43, "r²SCAN+rVV10": -6.0, "PBEsol": -6.79, "HSE06": -5.03, "DD-PBE0": -5.04}, "r²SCAN_lowest_sites": {"cell 1": {"charge_correction_in_that_eV": 0.05, "film's_bonds_changed": {"broken": {"La–O": 5}, "made": {"La–O": 4}}, "neighbours_Å": "O 1.96, O 2.04, O 2.17, O 2.19, La 2.91, La 2.93", "guest's_Bader_charge_e": 0.6, "cell's_moment_μB": 1.0, "guest's_Hirshfeld_moment_μB": 0.74, "highest_filled_level": {"over_the_film's_valence_edge_eV": 1.92, "share_on_the_guest": 0.6}, "lowest_empty_level": {"over_the_film's_valence_edge_eV": 2.91, "share_on_the_guest": 0.54}, "atoms_within_3.6_Å_of_the_guest_xyz": "O 1.47 -0.05 1.31; O -1.43 0.73 1.26; O 1.37 -0.43 -1.63; O -1.36 -0.47 -1.65; La 0.09 -2.51 -1.47; La -0.04 1.48 -2.53; La -1.90 -1.81 2.01; La -3.28 0.53 -0.51; La 3.37 -0.13 -0.35; La -0.93 3.33 0.27; O -2.05 2.48 -1.61"}, "cell 2": {"from_its_crystal_eV": 2.15, "charge_correction_in_that_eV": 0.04, "film's_bonds_changed": {"broken": {"La–O": 13}, "made": {"La–O": 10}}, "neighbours_Å": "O 2.02, O 2.08, O 2.08, O 2.12, La 3.47", "guest's_Bader_charge_e": 0.58, "cell's_moment_μB": 1.0, "guest's_Hirshfeld_moment_μB": 0.75, "highest_filled_level": {"over_the_film's_valence_edge_eV": 2.15, "share_on_the_guest": 0.6}, "lowest_empty_level": {"over_the_film's_valence_edge_eV": 3.14, "share_on_the_guest": 0.54}, "atoms_within_3.6_Å_of_the_guest_xyz": "O -1.49 0.26 1.35; O 1.37 0.05 1.56; O -1.37 -0.29 -1.54; O 1.64 -0.23 -1.33; La -0.07 -1.65 2.47; La -0.01 1.55 -2.68; La -0.16 -2.71 -1.63; La 2.78 1.63 0.12; La 2.69 -1.80 0.35; O -1.60 2.67 -1.04; La -3.18 1.03 -0.37; O -0.27 -3.29 0.81; La -0.20 3.40 0.70"}}}, "+2": {"mean_from_the_free_atom_eV": {"r²SCAN": -5.81, "r²SCAN+rVV10": -6.4, "PBEsol": -7.11, "HSE06": -5.75, "DD-PBE0": -5.76}, "r²SCAN_lowest_sites": {"cell 1": {"charge_correction_in_that_eV": 0.28, "film's_bonds_changed": {"broken": {"La–O": 10}, "made": {"La–O": 8}}, "neighbours_Å": "O 1.93, O 2.02, O 2.06, O 2.10, La 3.59", "guest's_Bader_charge_e": 0.94, "cell's_moment_μB": 2.0, "guest's_Hirshfeld_moment_μB": 1.43, "highest_filled_level": {"over_the_film's_valence_edge_eV": 1.47, "share_on_the_guest": 0.63}, "lowest_empty_level": {"over_the_film's_valence_edge_eV": 2.68, "share_on_the_guest": 0.58}, "atoms_within_3.6_Å_of_the_guest_xyz": "O -0.01 -1.91 -0.25; O 0.15 1.96 0.49; O -2.05 0.02 0.08; O 2.10 0.09 0.05; La 1.88 0.16 2.43; La -1.83 2.52 -0.87; La 2.18 2.25 -1.18; La -2.40 0.63 2.34; La 2.81 -1.37 -1.66; O -0.29 -0.05 3.55; La -0.49 0.32 -3.54"}, "cell 2": {"from_its_crystal_eV": 1.63, "charge_correction_in_that_eV": 0.2, "film's_bonds_changed": {"broken": {"La–O": 13}, "made": {"La–O": 11}}, "neighbours_Å": "O 1.96, O 2.00, O 2.01, O 2.12, La 3.50", "guest's_Bader_charge_e": 0.96, "cell's_moment_μB": 2.0, "guest's_Hirshfeld_moment_μB": 1.41, "highest_filled_level": {"over_the_film's_valence_edge_eV": 1.63, "share_on_the_guest": 0.58}, "lowest_empty_level": {"over_the_film's_valence_edge_eV": 2.72, "share_on_the_guest": 0.57}, "atoms_within_3.6_Å_of_the_guest_xyz": "O 1.31 0.02 1.46; O -1.30 -0.28 -1.49; O -1.49 0.22 1.33; O 1.67 -0.24 -1.29; La -0.08 -1.72 2.55; La 0.07 1.59 -2.72; O -1.52 2.65 -1.03; La -0.08 -2.76 -1.68; La 2.90 1.65 0.07; La 2.76 -1.84 0.35; O -0.18 -3.25 0.80; La -3.20 1.08 -0.35; La -0.13 3.42 0.70"}}}, "+3": {"mean_from_its_crystal_eV": {"r²SCAN": 2.4, "r²SCAN+rVV10": 2.26, "PBEsol": 2.57}, "mean_from_the_free_atom_eV": {"r²SCAN": -5.68, "r²SCAN+rVV10": -6.3, "PBEsol": -6.9, "HSE06": -5.78, "DD-PBE0": -5.79}, "r²SCAN_lowest_sites": {"cell 1": {"from_its_crystal_eV": 3.12, "charge_correction_in_that_eV": 0.6, "film's_bonds_changed": {"broken": {"La–O": 10}, "made": {"La–O": 8}}, "neighbours_Å": "O 1.91, O 1.95, O 1.96, O 2.02, La 3.60", "guest's_Bader_charge_e": 1.35, "cell's_moment_μB": 3.0, "guest's_Hirshfeld_moment_μB": 2.04, "highest_filled_level": {"over_the_film's_valence_edge_eV": 0.56, "share_on_the_guest": 0.48}, "lowest_empty_level": {"over_the_film's_valence_edge_eV": 1.98, "share_on_the_guest": 0.6}, "atoms_within_3.6_Å_of_the_guest_xyz": "O -0.04 -1.90 -0.19; O -1.95 0.06 0.13; O 1.96 0.02 -0.01; O 0.18 1.95 0.47; La 1.96 0.21 2.48; La -1.81 2.63 -0.83; La 2.25 2.31 -1.17; La -2.39 0.70 2.43; O -0.23 0.01 3.53; O 1.10 -1.45 -3.08; La -0.45 0.38 -3.55"}, "cell 2": {"from_its_crystal_eV": 1.68, "charge_correction_in_that_eV": 0.5, "film's_bonds_changed": {"broken": {"La–O": 12}, "made": {"La–O": 12}}, "neighbours_Å": "O 1.92, O 1.95, O 1.96, O 2.01, La 3.53", "guest's_Bader_charge_e": 1.33, "cell's_moment_μB": 3.0, "guest's_Hirshfeld_moment_μB": 1.98, "highest_filled_level": {"over_the_film's_valence_edge_eV": 0.8, "share_on_the_guest": 0.48}, "lowest_empty_level": {"over_the_film's_valence_edge_eV": 2.09, "share_on_the_guest": 0.56}, "atoms_within_3.6_Å_of_the_guest_xyz": "O -1.42 0.22 1.27; O 1.27 -0.02 1.48; O -1.25 -0.24 -1.49; O 1.57 -0.29 -1.22; La -0.03 -1.81 2.64; O -1.50 2.67 -1.05; La 0.07 1.65 -2.79; O -0.08 -3.22 0.79; La -0.02 -2.84 -1.74; La 2.94 1.65 0.07; La 2.78 -1.87 0.41; La -3.22 1.14 -0.37; La -0.10 3.46 0.67"}}}, "+4": {"mean_from_its_crystal_eV": {"r²SCAN": 2.93, "r²SCAN+rVV10": 2.74, "PBEsol": 2.98}, "mean_from_the_free_atom_eV": {"r²SCAN": -5.16, "r²SCAN+rVV10": -5.82, "PBEsol": -6.49, "HSE06": -5.3, "DD-PBE0": -5.33}, "r²SCAN_lowest_sites": {"cell 1": {"from_its_crystal_eV": 3.14, "charge_correction_in_that_eV": 0.59, "film's_bonds_changed": {"broken": {"La–O": 18}, "made": {"La–O": 19}}, "neighbours_Å": "O 2.00, O 2.00, O 2.06, O 2.10, O 2.11, O 2.11", "guest's_Bader_charge_e": 1.87, "cell's_moment_μB": 2.0, "guest's_Hirshfeld_moment_μB": 1.36, "highest_filled_level": {"over_the_film's_valence_edge_eV": 1.45, "share_on_the_guest": 0.57}, "lowest_empty_level": {"over_the_film's_valence_edge_eV": 2.42, "share_on_the_guest": 0.57}, "atoms_within_3.6_Å_of_the_guest_xyz": "O 1.56 -0.82 0.93; O -1.81 0.60 -0.62; O 1.15 1.11 -1.29; O 0.00 -1.51 -1.47; O 0.03 1.72 1.23; O -1.25 -1.32 1.08; La -1.92 0.65 2.39; La -1.45 0.12 -3.02; La 3.28 0.78 0.01; La -2.67 -2.02 -0.73; La 0.05 -2.35 2.65; La 1.76 -3.08 -0.41; La -1.72 3.11 -0.50"}, "cell 2": {"from_its_crystal_eV": 2.72, "charge_correction_in_that_eV": 0.93, "film's_bonds_changed": {"broken": {"La–O": 12}, "made": {"La–O": 14}}, "neighbours_Å": "O 1.84, O 1.87, O 1.90, O 1.95, La 3.55", "guest's_Bader_charge_e": 1.63, "cell's_moment_μB": 2.0, "guest's_Hirshfeld_moment_μB": 1.26, "highest_filled_level": {"over_the_film's_valence_edge_eV": -0.0, "share_on_the_guest": 0.46}, "lowest_empty_level": {"over_the_film's_valence_edge_eV": 0.96, "share_on_the_guest": 0.49}}}}}, "doubts": ["Some of these results are doubtful; see the notes after them."], "notes_on_the_results": {"doubts": ["At charge −1 in cell 2, the film ends 0.40 eV lower in r²SCAN once the guest is taken out again, and that gain isn't counted.", "At charge 0, the cells' sites rank quite differently in PBEsol than in r²SCAN, so the mean there is probably too high, and its levels unsure."]}, "run_times": ["the guest's starting places, by geometry alone, 2 runs: 6 to 7 s each on 4 vCPUs (AMD EPYC 9755).", "relaxations with a learned potential, and not DFT, 24 runs (106 atoms): 3 to 15 s each on one shared H100.", "relaxations at each charge, in r²SCAN at the searches' cutoff, in our DFT code, 2 runs (106 atoms): 663 to 729 s each on one H100.", "single points in r²SCAN, then r²SCAN+rVV10, then PBEsol, with the search for lower states, in our DFT code, 14 runs (105 to 106 atoms): 83 to 736 s each on 8 vCPUs (AMD EPYC, AMD EPYC 9755).", "single points in HSE06, then DD-PBE0, with the search for lower states, in our DFT code, 2 runs (105 atoms): 14 to 15 s each on one H200.", "relaxations of the film with the guest taken out, in r²SCAN at the searches' cutoff, in our DFT code, 2 runs (105 atoms): 2,160 to 2,915 s each on 4 vCPUs (AMD EPYC 9755).", "single points in r²SCAN, with the search for lower states, in our DFT code, 2 runs (105 atoms): 514 to 905 s each on 8 vCPUs (AMD EPYC 9755).", "single points in HSE06, then DD-PBE0, with the search for lower states, in our DFT code, 12 runs (106 atoms): 37 to 54 s each on one H100.", "the free atom in r²SCAN, in our DFT code (1 atoms): 30 s on 8 vCPUs (AMD EPYC).", "the free atom in r²SCAN+rVV10, in our DFT code (1 atoms): 38 s on 8 vCPUs (AMD EPYC).", "the free atom in PBEsol, in our DFT code (1 atoms): 22 s on 8 vCPUs (AMD EPYC).", "the free atom in HSE06, in our DFT code (1 atoms): 49 s on 8 vCPUs (AMD EPYC).", "the free atom in DD-PBE0, in our DFT code (1 atoms): 73 s on 8 vCPUs (AMD EPYC 9755).", "the guest's own crystal, relaxed in r²SCAN, in our DFT code (2 atoms): 19 s on 8 vCPUs (AMD EPYC).", "the guest's own crystal, relaxed in r²SCAN+rVV10, in our DFT code (2 atoms): 22 s on 8 vCPUs (AMD EPYC).", "the guest's own crystal, relaxed in PBEsol, in our DFT code (2 atoms): 13 s on 8 vCPUs (AMD EPYC)."]}